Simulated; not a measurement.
{"formula": "MgMn2Au4Al", "space_group": "P4/mmm", "property": "altermagnetism and spin splitting", "method": {"name": "r²SCAN", "program": "dft", "known_error": "Its classing of a given order agreed with a second analysis for all 137 antiferromagnets in our tests, so it is as sure as the calculated order and structure."}, "notes": ["The values leave out spin–orbit coupling.", "The remaining notes are on the crystal's structure and ground state.", "A non-collinear magnetic order, of which none was calculated, may be lower.", "r²SCAN can give a metal moments that are too large, or that the real one lacks, and can choose the wrong order."], "caution": "The crystal's structure or ground state is in some doubt; see the notes after the results.", "values": {"is_altermagnet": false, "largest_spin_moment_within_a_sphere_μB": 4.19}, "structure": {"cell": {"a": 4.527, "c": 6.455}, "sites": [["Mg", "1a", 0, 0, 0], ["Mn", "1b", 0, 0, 0.5], ["Mn", "1c", 0.5, 0.5, 0], ["Au", "4i", 0, 0.5, 0.2579], ["Al", "1d", 0.5, 0.5, 0.5]], "relaxed_in": "r²SCAN", "starting_structure": "a calculated one from the Open Quantum Materials Database"}, "ground_state": {"method": "r²SCAN", "program": "dft", "energy_above_hull_meV_per_atom": 23, "magnetic_order": "antiferromagnetic", "kind_of_order_is_decided_in_this_method": false}, "notes_on_the_results": {"notes": ["In the calculated order, spins are parallel out to 4.53 Å, and opposed in half of the Mn1–Mn2 pairs at 4.55 Å and in none of the Mn1–Mn1 pairs at 6.40 Å. An element's sites are numbered as they come in the structure. The real crystal's pattern can be another.", "It isn't an altermagnet, since a translation takes one spin's atoms to the other's, which makes the two spins' bands the same at every k-point. None of the orders that were searched is one.", "The remaining notes are on the crystal's structure and ground state.", "The magnetic order is undecided, since the lowest states are too close to rank with confidence.", "In its magnetic order, a distortion shifts atoms by up to 0.01 Å, which is averaged out in the structure that is given."]}}